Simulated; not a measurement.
{"formula": "Y2Ge2O7", "space_group": "P-1", "property": "electric field gradients and quadrupole couplings", "method": {"name": "r²SCAN", "program": "dft", "known_error": "In our tests on 74 crystals, 83 quadrupole couplings of various elements lay typically 10% from the measured ones, and within 25% four times in five, though small ones can be far off."}, "notes": ["The gradients are for atoms at rest. Vzz is the tensor's principal value of largest size. A coupling is the size of eQVzz/h, for the isotope's tabulated quadrupole moment Q (Stone, IAEA, INDC(NDS)-0833, 2021). A site's number counts its element's sites in the structure's order.", "The remaining notes are on the crystal's structure and ground state.", "The gap in r²SCAN is typically 20 to 30% too narrow, by our tests."], "caution": "Some of these results are doubtful; see the notes after them.", "values": {"sites": {"Y1": {"Vzz_1e21_V_per_m2": -5.42, "asymmetry": 0.37}, "Y2": {"Vzz_1e21_V_per_m2": -10.6, "asymmetry": 0.21}, "Y3": {"Vzz_1e21_V_per_m2": 12.2, "asymmetry": 0.58}, "Y4": {"Vzz_1e21_V_per_m2": -10.5, "asymmetry": 0.99}, "Ge1": {"Vzz_1e21_V_per_m2": -6.81, "asymmetry": 0.78, "isotope": "73Ge", "quadrupole_coupling_size_MHz": 32.3, "highest_NQR_line_MHz": 5.1}, "Ge2": {"Vzz_1e21_V_per_m2": 7.13, "asymmetry": 0.14, "isotope": "73Ge", "quadrupole_coupling_size_MHz": 33.8, "highest_NQR_line_MHz": 5.62}, "Ge3": {"Vzz_1e21_V_per_m2": 5.54, "asymmetry": 0.48, "isotope": "73Ge", "quadrupole_coupling_size_MHz": 26.3, "highest_NQR_line_MHz": 4.3}, "Ge4": {"Vzz_1e21_V_per_m2": 13.6, "asymmetry": 0.21, "isotope": "73Ge", "quadrupole_coupling_size_MHz": 64.3, "highest_NQR_line_MHz": 10.7}, "O1": {"Vzz_1e21_V_per_m2": 6.16, "asymmetry": 0.24, "Vzz_axis": "towards a neighbouring Ge", "isotope": "17O", "quadrupole_coupling_size_MHz": 3.81, "highest_NQR_line_MHz": 1.13}, "O2": {"Vzz_1e21_V_per_m2": 8.5, "asymmetry": 0.34, "Vzz_axis": "towards a neighbouring Ge", "isotope": "17O", "quadrupole_coupling_size_MHz": 5.26, "highest_NQR_line_MHz": 1.55}, "O3": {"Vzz_1e21_V_per_m2": 8.34, "asymmetry": 0.23, "Vzz_axis": "towards a neighbouring Ge", "isotope": "17O", "quadrupole_coupling_size_MHz": 5.17, "highest_NQR_line_MHz": 1.53}, "O4": {"Vzz_1e21_V_per_m2": 9.53, "asymmetry": 0.31, "Vzz_axis": "towards a neighbouring Ge", "isotope": "17O", "quadrupole_coupling_size_MHz": 5.9, "highest_NQR_line_MHz": 1.74}, "O5": {"Vzz_1e21_V_per_m2": 8.39, "asymmetry": 0.25, "Vzz_axis": "towards a neighbouring Ge", "isotope": "17O", "quadrupole_coupling_size_MHz": 5.2, "highest_NQR_line_MHz": 1.54}, "O6": {"Vzz_1e21_V_per_m2": 7.87, "asymmetry": 0.08, "Vzz_axis": "towards a neighbouring Ge", "isotope": "17O", "quadrupole_coupling_size_MHz": 4.87, "highest_NQR_line_MHz": 1.46}, "O7": {"Vzz_1e21_V_per_m2": 10.2, "asymmetry": 0.4, "Vzz_axis": "towards a neighbouring Ge", "isotope": "17O", "quadrupole_coupling_size_MHz": 6.31, "highest_NQR_line_MHz": 1.84}, "O8": {"Vzz_1e21_V_per_m2": 7.6, "asymmetry": 0.18, "Vzz_axis": "towards a neighbouring Ge", "isotope": "17O", "quadrupole_coupling_size_MHz": 4.71, "highest_NQR_line_MHz": 1.4}, "O9": {"Vzz_1e21_V_per_m2": 10.4, "asymmetry": 0.49, "Vzz_axis": "at 30° to its shortest bond (to Ge)", "isotope": "17O", "quadrupole_coupling_size_MHz": 6.42, "highest_NQR_line_MHz": 1.84}, "O10": {"Vzz_1e21_V_per_m2": 9.43, "asymmetry": 0.16, "Vzz_axis": "towards a neighbouring Ge", "isotope": "17O", "quadrupole_coupling_size_MHz": 5.84, "highest_NQR_line_MHz": 1.74}, "O11": {"Vzz_1e21_V_per_m2": 8.92, "asymmetry": 0.35, "Vzz_axis": "towards a neighbouring Ge", "isotope": "17O", "quadrupole_coupling_size_MHz": 5.52, "highest_NQR_line_MHz": 1.62}, "O12": {"Vzz_1e21_V_per_m2": -9.64, "asymmetry": 0.87, "Vzz_axis": "at 89° to its shortest bond (to Ge)", "isotope": "17O", "quadrupole_coupling_size_MHz": 5.97, "highest_NQR_line_MHz": 1.61}, "O13": {"Vzz_1e21_V_per_m2": 9.14, "asymmetry": 0.06, "Vzz_axis": "towards a neighbouring Ge", "isotope": "17O", "quadrupole_coupling_size_MHz": 5.66, "highest_NQR_line_MHz": 1.7}, "O14": {"Vzz_1e21_V_per_m2": 9.15, "asymmetry": 0.11, "Vzz_axis": "towards a neighbouring Ge", "isotope": "17O", "quadrupole_coupling_size_MHz": 5.66, "highest_NQR_line_MHz": 1.69}}}, "structure": {"cell": {"a": 6.774, "b": 6.773, "c": 12.308, "alpha": 96.08, "beta": 91.44, "gamma": 91.88}, "sites": [["Y", "2i", 0.0409, 0.3348, 0.1138], ["Y", "2i", 0.1131, 0.1095, 0.3615], ["Y", "2i", 0.3101, 0.8354, 0.1161], ["Y", "2i", 0.3871, 0.1778, 0.6344], ["Ge", "2i", 0.1284, 0.6348, 0.3775], ["Ge", "2i", 0.1664, 0.1389, 0.8856], ["Ge", "2i", 0.3849, 0.7032, 0.5964], ["Ge", "2i", 0.4908, 0.6546, 0.8283], ["O", "2i", 0.0011, 0.3336, 0.9191], ["O", "2i", 0.0053, 0.0275, 0.1873], ["O", "2i", 0.0548, 0.2068, 0.571], ["O", "2i", 0.0543, 0.4142, 0.3019], ["O", "2i", 0.2217, 0.889, 0.6289], ["O", "2i", 0.2335, 0.0889, 0.0165], ["O", "2i", 0.2954, 0.7095, 0.9131], ["O", "2i", 0.2775, 0.8039, 0.3125], ["O", "2i", 0.2859, 0.5527, 0.4802], ["O", "2i", 0.3362, 0.4977, 0.1218], ["O", "2i", 0.3715, 0.2026, 0.8153], ["O", "2i", 0.4046, 0.528, 0.6926], ["O", "2i", 0.4157, 0.1604, 0.4503], ["O", "2i", 0.3889, 0.1436, 0.2242]], "relaxed_in": "r²SCAN", "starting_structure": "a calculated one from the Materials Project"}, "ground_state": {"method": "r²SCAN", "program": "dft", "energy_above_hull_meV_per_atom": 31, "magnetic_order": "none"}, "notes_on_the_results": {"notes": ["By Löwdin's projections, O12's p orbital along the axis of Vzz holds 1.84 electrons, and the two across it 1.60 each on average; O7's p orbital along the axis of Vzz holds 1.52 electrons, and the two across it 1.77 each on average; O9's p orbital along the axis of Vzz holds 1.51 electrons, and the two across it 1.78 each on average. These counts move charge from anions to cations, so they compare only between sites with like neighbours, and to about 0.03 electron. In our tests such counts followed large changes of a gradient, but not always those of about 10%.", "Where the asymmetry is near 1, Vzz's sign and axis say little.", "The remaining notes are on the crystal's structure and ground state.", "The crystal lies 31 meV per atom above another structure of this formula, one from the Materials Project in space group Fd-3m.", "Another structure of this formula, a measured one (COD 2016209) in space group P4_32_12, lies 23 meV per atom below the crystal."]}, "run_times": {"this_property": ["r²SCAN single point with electric field gradients (44 atoms, 80 k-points): 34 s on 16 vCPUs (AMD EPYC).", "r²SCAN single point (44 atoms, 80 k-points): 56 s on 16 vCPUs (AMD EPYC).", "Together these used 24 vCPU-minutes."]}}